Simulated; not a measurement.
{"formula": "AgScO2", "space_group": "R-3m", "property": "point defect", "of": {"defect": "C on O's site"}, "method": {"name": "r²SCAN supercell at one k-point, searched from several starting structures in PBEsol, relaxed in VASP, given its energies by single points in our DFT code, corrected for its size, and set against HSE06's band edges", "program": "VASP 6.6.1 for the supercells' structures, with our DFT code for their energies, our DFT code for the band edges and the permittivity, and pydefect 0.10.1 for the correction", "known_error": "Twenty-four acceptors' levels were 0.26 eV from measured ones on average, and mostly too deep; formation energies were 0.5 eV off for Schottky and Frenkel pairs, nearly all in halides, and a like calculation of neutral oxygen vacancies was 0.8 eV off. All those tests but the oxygen vacancies' had VASP's energies for the supercells, and not our DFT code's. The cells weren't relaxed again in our DFT code, which would usually change the energies only slightly."}, "notes": ["Charges from +4 to −2 were calculated, in a supercell of 64 atoms whose images lie 9.7 Å apart. There, at one mean-value k-point, away from Γ, VASP relaxed 25 defect structures with PBEsol, and then, with r²SCAN, the best at each charge that the defect held. A relaxation stops, often at its first step in the second functional, once it is predicted to gain under 4 meV more in the first or 8 meV in the second, and that gain is counted. One that runs out of steps may have up to 50 meV left. The size correction (after Kumagai and Oba) uses a static permittivity of 8.4 to 14.1 by axis.", "The remaining notes are on the crystal's structure and ground state.", "r²SCAN puts Cu's and Ag's filled d levels too high, so such a compound's gap is typically 0.8 to 1.5 eV too narrow, and can close."], "caution": "Some of these results are doubtful; see the notes after them.", "structure": {"cell": {"a": 3.204, "c": 18.604}, "sites": [["Ag", "3a", 0, 0, 0], ["Sc", "3b", 0, 0, 0.5], ["O", "6c", 0, 0, 0.1116]], "relaxed_in": "r²SCAN", "starting_structure": "a calculated one from the Materials Project"}, "values": {"host_band_gap_eV": 3.51, "stable_charges": null, "transition_levels": [{"charges": "+4/+3", "above_valence_band_eV": 1.14, "below_conduction_band_eV": 2.38}, {"charges": "+3/+2", "above_valence_band_eV": null, "below_conduction_band_eV": null}, {"charges": "+2/0", "above_valence_band_eV": null, "below_conduction_band_eV": null}, {"charges": "0/-1", "above_valence_band_eV": 2.33, "below_conduction_band_eV": 1.19}, {"charges": "-1/-2", "above_valence_band_eV": 2.75, "below_conduction_band_eV": 0.76}], "formation_energy_with_fermi_level_at_valence_band_top_eV": {"+4": 5.01, "+3": 6.15, "+2": null, "+1": 9.32, "0": 10.21, "-1": 12.54, "-2": 15.29}, "formation_energy_with_fermi_level_in_mid_gap_eV": null, "growth_for_these_energies": {"chemical_potentials_from_elements_at_0_K_eV": {"C": -3.09, "O": -0.7}, "in_equilibrium_with": ["elemental Ag", "solid Sc₂O₃ from the Materials Project", "solid AgSc(CO₃)₂ from our own calculations"]}, "unpaired_electrons": {"+4": 0, "+3": 1, "+2": 0, "0": 2, "-1": 1, "-2": 0}}, "ground_state": {"method": "r²SCAN", "program": "our DFT code", "energy_above_hull_meV_per_atom": 0, "magnetic_order": "none"}, "notes_on_the_results": {"notes": ["Aligned by the mean electrostatic potential, HSE06's valence-band top lies 0.61 eV below r²SCAN's, and its conduction-band bottom 0.39 eV above r²SCAN's, whose gap is 2.51 eV with the supercell's settings. Unless it is said below, a deep level stays put while those edges move, so its depth changes by that edge's shift.", "The formation energies and levels are from single points in our DFT code with r²SCAN, at the same k-point, on the structures that VASP relaxed: the perfect cell's and the defect's at charges of +4, +3, +2, +1, 0, −1 and −2, and also as the trapped hole distorts it. The elements' energies are our DFT code's too, as the chemical potentials are. The structures, the spins, the orbitals that decide which states count and the relaxation that follows a capture are VASP's. So are r²SCAN's own gap and band edges above.", "At a charge of −2, it has 1 Ag at 1.96 Å and 3 Sc at 2.15 Å, where O had 1 Ag at 2.08 Å and 3 Sc at 2.11 Å. At a charge of −1, with one unpaired electron and 54% of the atoms' spin on one C, it has 1 Ag at 1.95 Å and 3 Sc at 2.23 Å, where O had 1 Ag at 2.08 Å and 3 Sc at 2.11 Å. At a charge of 0, with two unpaired electrons and 59% of the atoms' spin on one C, it has 1 Ag at 1.94 Å and 3 Sc at 2.35 Å, where O had 1 Ag at 2.08 Å and 3 Sc at 2.11 Å, and lies 0.3 Å off the site. At a charge of +3, with one unpaired electron and 40% of the atoms' spin on one C, it has 2 O at 1.40 Å and 1 Ag at 2.07 Å, where O had 1 Ag at 2.08 Å and 3 Sc at 2.11 Å (of which 3 Sc are now 2.55 to 4.12 Å away), and lies 1.8 Å off the site. At a charge of +4, it has 2 O at 1.33 Å and 1 Ag at 2.05 Å, where O had 1 Ag at 2.08 Å and 3 Sc at 2.11 Å (of which 3 Sc are now 2.79 to 4.33 Å away), and lies 2.0 Å off the site.", "At a charge of +2 it or the atoms near it can rearrange, but the best such structure that was found misses being stable by 0.13 eV where it comes nearest: it has 1 O at 1.32 Å, 1 Ag at 2.00 Å and 1 Sc at 2.23 Å, where O had 1 Ag at 2.08 Å and 3 Sc at 2.11 Å (of which 2 Sc are now 2.77 to 3.50 Å away), and lies 1.3 Å off the site.", "By these energies the crystal can't form from O₂ at 1000 K and 1 bar (−1.10 eV for O), so the growth that needs the least of that gas is taken, whether or not it is the best.", "The following capture's numbers are only for information, and aren't settled, since the energy of one of its two charges isn't. At a charge of +3 the defect can capture an electron from the conduction-band bottom, which frees 2.03 eV. The atoms then move, by 6.4 amu^½ Å in mass-weighted distance, and give 0.83 eV to phonons, so the emission peaks at 1.20 eV. Of that relaxation, 0.12 eV is the correction for the cell's size, mostly for the ions' polarisation beyond it. The motion and its forces are only those within the cell. By the forces that set off that motion, the phonons' mean energy is 47 meV, and so the Huang–Rhys factor is 17. That makes the band 0.47 eV wide at half its height in the cold, and 0.55 eV at 300 K. The two states' parabolas cross 0.43 eV up, which is the classical barrier to capture without light. Any error in HSE06's gap passes into these energies. This capture is at the level (+3/+2), 1.49 eV above the valence-band top and 2.03 eV below the conduction-band bottom. That isn't among the levels above, since the state at a charge of +2 misses being stable by 0.13 eV where it comes nearest. In that state, it has 1 O at 1.32 Å, 1 Ag at 2.00 Å and 1 Sc at 2.23 Å, where O had 1 Ag at 2.08 Å and 3 Sc at 2.11 Å (of which 2 Sc are now 2.77 to 3.50 Å away), and lies 1.3 Å off the site.", "The closed shell at a charge of +2 came out unstable beside a stable open one, from whose structure it wasn't started. So a lower form or spin of it may have been missed, and its energy and levels aren't settled. That charge may be the lowest in mid-gap, so the energy there isn't settled.", "These numbers aren't settled, and are only for information. The charges that came out stable are +4, +3, 0, −1 and −2. With the Fermi level at the valence-band top, the formation energy came out at 7.63 eV at a charge of +2. Counted from the valence-band top, the runs put the level (+3/0) at 1.35 eV. In mid-gap the formation energy came out at 10.21 eV.", "The size correction reaches 2.4 eV, so the energy at a charge of +4 is less sure. No charge more positive than +4 was calculated, though it may reach one, so a level may be missing, and the formation energy too high. Each charge's spin was chosen at a k-point that splits degenerate levels, and in PBEsol unless another came close there, so a higher one may be the true one. At a charge of +4 it has moved so far that it is really an interstitial beside a vacancy. Only the nearest neighbours are listed, so longer bonds may be left out. HSE06 often makes so wide a gap too narrow, by a few tenths of an eV or, in the widest, by over 2 eV, so levels may lie further from one edge or both than is given, and one just inside the true gap may be missed. The edges' error also passes into the formation energies of charged states, and of those with a shallow or localised carrier."]}, "run_times": {"this_property": ["Our DFT code, r²SCAN single point, 10 runs: from 5 s (4 atoms, 196 k-points) to 96 s (64 atoms, 1 k-point, spin-polarised, charged cell) on 4 vCPUs, summing to 9.0 min.", "Our DFT code, HSE06 single point with band energies, 2 runs (4 atoms, 196 k-points): 13 s (bands at 1 k-point) and 21 s (bands at 2 k-points) on 16 vCPUs (AMD EPYC).", "Our DFT code, r²SCAN single point with band energies, 2 runs (4 atoms, 432 k-points): 6 s (bands at 4 k-points) and 8 s (bands at 26 k-points) on 4 vCPUs.", "Our DFT code, r²SCAN DFPT Γ-point phonons, permittivity and Born charges with their ground state (4 atoms, 196 k-points, further k-points of its own for the field's response): 20 s on 4 vCPUs (AMD EPYC).", "pydefect, finite-size charge corrections, 37 runs: 2 to 5 s each on 4 vCPUs (AMD EPYC), summing to 2.0 min.", "Its runs, timed or not, include those on the perfect crystal, and any on an element, but not those behind its hull of competing phases."]}}